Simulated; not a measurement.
{"formula": "SrSO4", "space_group": "Pnma", "property": "point defect", "of": {"defect": "interstitial O"}, "method": {"name": "DD-RSH-CAM supercell at one k-point, with the atoms held where r²SCAN left them after a search in PBEsol, and corrected for its size", "program": "VASP 6.6.1, with our DFT code for the band gap and the permittivities, and pydefect 0.10.1 for the correction"}, "notes": ["Charges from +2 to −2 were calculated, in a supercell of 96 atoms whose images lie 10.8 Å apart. There, at one mean-value k-point, away from Γ, VASP relaxed 16 defect structures with PBEsol, and then, with r²SCAN, the best at each charge that the defect held. A relaxation stops, often at its first step in the second functional, once it is predicted to gain under 4 meV more in the first or 8 meV in the second, and that gain is counted. One that runs out of steps may have up to 50 meV left. The size correction (after Kumagai and Oba) uses a static permittivity of 8 to 38 by axis.", "Each charge's spin was chosen at a k-point that splits degenerate levels, and in PBEsol unless another came close there, so a higher one may be the true one. Only its likeliest places were calculated, so a lower one may have been missed. Only the nearest neighbours are listed, so longer bonds may be left out.", "The remaining notes are on the crystal's structure and ground state.", "The gap in r²SCAN is typically 20 to 30% too narrow, by our tests."], "caution": "Some of these results are doubtful; see the notes after them.", "structure": {"cell": {"a": 8.361, "b": 5.353, "c": 6.883}, "sites": [["Sr", "4c", 0.1838, 0.25, 0.1572], ["S", "4c", 0.0629, 0.25, 0.6842], ["O", "4c", 0.1952, 0.25, 0.542], ["O", "4c", 0.4057, 0.25, 0.9095], ["O", "8d", 0.0781, 0.0249, 0.8104]], "relaxed_in": "r²SCAN", "starting_structure": "a measured one from the Crystallography Open Database"}, "values": {"host_band_gap_eV": 10.68, "stable_charges": [2, 1, 0, -2], "transition_levels": [{"charges": "+2/+1", "above_valence_band_eV": 1.8, "below_conduction_band_eV": 8.87}, {"charges": "+1/0", "above_valence_band_eV": 3.11, "below_conduction_band_eV": 7.57}, {"charges": "0/-2", "above_valence_band_eV": 5.63, "below_conduction_band_eV": 5.04}]}, "ground_state": {"method": "r²SCAN", "program": "our DFT code", "energy_above_hull_meV_per_atom": 0, "magnetic_order": "none"}, "notes_on_the_results": {"notes": ["VASP then ran DD-RSH-CAM on five of the defect's structures and on the perfect cell, with the atoms held. Those are the states that were stable in r²SCAN or might become so, and the hybrid hasn't tested any other charge. The valence-band top is the perfect cell's highest level, moved by r²SCAN's step from its k-point to the true top, and the gap of 10.7 eV is DD-RSH-CAM's by our DFT code. DD-RSH-CAM's share of exact exchange falls from 100% at short range to 37% at long range, which is the inverse of the crystal's electronic permittivity, and is half way between at 0.3 Å.", "As the Fermi level rises through the gap, the defect's charge goes from +2 to +1, then 0, then −2. (+2/+1) lies 1.80 eV above the valence-band top and 8.87 eV below the conduction-band bottom. (+1/0) lies 3.11 eV above the valence-band top and 7.57 eV below the conduction-band bottom. (0/−2) lies 5.63 eV above the valence-band top and 5.04 eV below the conduction-band bottom. It takes more than one electron at once (negative U), and there the charge −1 lies 0.40 eV higher.", "Counting from the valence-band top, the study from r²SCAN's energies, in HSE06's gap of 8.1 eV, has (+2/+1) at 0.58 eV; (+1/0) at 1.47 eV; (0/−2) at 3.61 eV. That puts (+2/+1) 7.51 eV, (+1/0) 6.62 eV and (0/−2) 4.49 eV below HSE06's conduction-band bottom.", "At a charge of −2, it has 1 S at 1.66 Å and 2 Sr at 2.52 Å, and one O atom has moved 1.1 Å away from it. At a charge of 0, it has 1 O at 1.48 Å, and one O atom has moved 0.7 Å away from it. At a charge of +1, with one unpaired electron and 76% of the atoms' spin on one O, it has 1 O at 1.34 Å. At a charge of +2, it has 2 O at 1.40 to 1.52 Å.", "At a charge of +2, DD-RSH-CAM leaves a force of 2.6 eV/Å, net of any in the perfect cell, on an atom, so that state might gain up to some tenths of an eV by relaxing.", "In the study in r²SCAN, the last hole at a charge of +2 is bound hardly more deeply, if at all, than one that traps itself in the perfect crystal, which gains 1.08 eV with its self-interaction avoided. So it may belong or pass to the host, and that charge may not be stable. In our tests on nine oxides of Zn, Cd or main-group metals, DD-RSH-CAM's gap was always wider than the measured one, by 0.7 eV on average. So this gap may be too wide, and levels may lie nearer one edge or both than is given.", "Another form of this crystal is 2 meV per atom lower, so this one may be unstable to a distortion that this supercell can't hold."], "on_the_method": {"known_error": "This sort of defect wasn't checked systematically, but donors' levels deeper than 0.1 eV were 0.4 eV from measured ones on average, and anion vacancies' 0.2 eV."}}, "run_times": {"this_property": ["Our DFT code, r²SCAN DFPT permittivity and Born charges with their ground state (24 atoms, 36 k-points, further k-points of its own for the field's response): 15 s on 16 vCPUs (AMD EPYC).", "Our DFT code, RPA@r²SCAN dielectric matrix at one q-point with its ground state (24 atoms, 2 k-points, 1,285 empty bands, 150 eV screening cutoff): 31 s on 16 vCPUs (AMD EPYC).", "Our DFT code, DD-RSH-CAM single point (24 atoms, 24 k-points): 75 s on 16 vCPUs (Intel Xeon).", "Our DFT code, DD-RSH-CAM's screened stand-in single point with band energies (24 atoms, 24 k-points, bands at 3 k-points): 69 s on 16 vCPUs (AMD EPYC).", "Our DFT code, r²SCAN single point (24 atoms, 36 k-points): 10 s on 4 vCPUs (AMD EPYC).", "Our DFT code, HSE06 single point with band energies (24 atoms, 24 k-points, bands at 3 k-points): 70 s on 16 vCPUs (AMD EPYC).", "Our DFT code, r²SCAN single point with band energies (24 atoms, 90 k-points, bands at 4 k-points): 19 s on 4 vCPUs (AMD EPYC).", "Our DFT code, r²SCAN DFPT Γ-point phonons, permittivity and Born charges with their ground state (24 atoms, 36 k-points, further k-points of its own for the field's response): 47 s on 16 vCPUs (AMD EPYC).", "pydefect, finite-size charge corrections, 19 runs: 2 to 3 s each on 4 vCPUs (AMD EPYC), summing to 51 s.", "Its runs, timed or not, include those on the perfect crystal, and the semilocal search for the defect's structures."]}}